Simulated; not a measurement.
{"fragment": "PF2", "formula": "PF2", "face": "Rh(111)", "about": "Part of a network of reactions for the thermal atomic layer deposition of Rh on itself. The slab was cut from the crystal at rev-vdW-DF2's lattice (a = 3.811 Å), and is 6.6 Å thick, with its lowest 50% of atoms held. In rev-vdW-DF2's tests of this slab with Cl, CO and an adatom, a finer k-mesh than the energies' moved an energy of adsorption by up to 0.01 eV (0.6%), a wider cell (where the site was the same) by 0.04 eV (2.1%), and more held layers by 0.06 eV (3.0%), where the percentages are of those energies' mean size. The clean slab has no moment in rev-vdW-DF2, but r²SCAN+rVV10 has a magnetic state that is 3 meV an atom lower, which isn't used.", "method": "Plane-wave PAW DFT. rev-vdW-DF2 made the structures and vibrations, from starts that learned potentials proposed, and r²SCAN+rVV10, optB88-vdW and RPBE are single points on those structures. optB88-vdW is close kin to rev-vdW-DF2, so their agreement shows little, and RPBE has no dispersion, so it binds large fragments too weakly. A star marks what is adsorbed. Each fragment is alone in its cell on a clean face, where a film that grows is crowded and rough. Energies are electronic, with no zero-point energy unless they say so. The slab is Rh64, with its lowest 32 atoms held, in a cell of 1.01 nm² by 25 Å, with a dipole correction. Its k-mesh is 2×2 shifted for structures and 3×3 shifted for energies, which are extrapolated from a Gaussian smearing of 0.2 eV. Each energy had a search for lower electronic states. rev-vdW-DF2's also tested for a magnet, and the other methods have spin only where it found one. Free molecules and solids were relaxed in rev-vdW-DF2 too, in cells and meshes of their own, and each method has one cutoff for them and the slab. Atoms count as bonded within 1.22 times the sum of their covalent radii plus 0.1 Å, and hollows of different stacking aren't told apart. Wavenumbers are with the slab held still, so by the reduced mass the stretch of a bond to one of its atoms is too low, by up to about half where that atom is much the lighter.", "search": "The learned potential PET-MAD relaxed 112 starts, which were made by docking it at random sites. It then tried 64 changes to the lowest. Another learned potential relaxed 144 more starts. DFT relaxed 3 of the proposed structures.", "known_errors": ["Against 9 binding energies of H, O and small molecules on Ru, Rh and Ir, derived from measurements, the mean absolute error was 0.33 eV (29% of the mean size) in rev-vdW-DF2, 0.49 (43%) in r²SCAN+rVV10, 0.33 (29%) in optB88-vdW and 0.29 (25%) in RPBE. In rev-vdW-DF2, all of them were too strong. RPBE's error is mostly that of NH₃ and two alkanes, which it binds too weakly or not at all. In rev-vdW-DF2, 7 differences between them of over 0.2 eV (0.61 on average) were 25% off, and 100% had the right sign. So rev-vdW-DF2 missed our pass mark (0.2 eV and 25%, with differences under 50% off and 85% right in sign). Trends between faces are barely tested. No measured case had a halogen, a precursor or a large ligand, or was on Mo or a compound.", "A random 75 early fragments were searched again, about three times as hard and from another seed. In rev-vdW-DF2 that found a state over 0.1 eV lower (3% of a mean formation energy) in 6 of them, by at most 0.8 eV. The larger ones among them had had about 50 to 65 starts on PET-MAD, where later ones have 112."], "first_starts_that_became_something_else_on_PET-MAD": {"PF* + F*": 5, "2 F* + P*": 1}, "formation_energy_eV": {"reaction": "2 HF(g) + PH3(g) → PF2* + 2.5 H2(g)", "rev-vdW-DF2": -2.91, "r²SCAN+rVV10": -3.27, "optB88-vdW": -2.94, "RPBE": -2.06, "range": "1.21 eV, 43% of their mean size (0.36 eV without RPBE)", "signs": "agree"}, "in_rev-vdW-DF2": {"bonded": "P to 3 Rh", "bonds_to_the_slab_Å": {"P2–Rh(s)": [2.19, 2.2, 2.98]}, "own_bonds_Å": {"F1–P2": 1.6, "P2–F3": 1.6}, "bader_charge_e": 0.08, "bader_charges_e": {"F1": -0.79, "P2": 1.66, "F3": -0.79}, "work_function_eV": {"clean": 5.43, "with_it": 5.62}, "d_band_centre_of_the_bonded_atoms_when_clean_eV": -1.77, "largest_move_of_a_slab_atom_Å": 0.13, "wavenumbers_cm-1": "51 111 121 155 235 317 416 760 801", "structure_Å": "F1 0.00 0.00 2.88; P2 0.00 -1.19 1.81; F3 0.00 -2.34 2.91; Rh(s) -1.40 -1.20 0.12; Rh(s) 1.39 -1.20 0.12; Rh(s) -0.01 1.18 0.00"}, "run_times": ["a search for a fragment's poses with the learned potential PET-MAD (67 atoms): 389 s on 16 vCPUs (AMD EPYC).", "relaxations with a learned potential, and not DFT (67 atoms): 7 s on one shared H100.", "rev-vdW-DF2 relaxation of a slab, 4 runs (64 to 67 atoms): 27 to 287 s each on 16 vCPUs (AMD EPYC).", "rev-vdW-DF2 single point on a slab, with a search for lower electronic states, 3 runs (64 to 67 atoms): 18 to 387 s each on 16 vCPUs (AMD EPYC).", "r²SCAN+rVV10 single point on a slab, with a search for lower electronic states, 2 runs (64 to 67 atoms): 101 to 205 s each on 16 vCPUs (AMD EPYC).", "optB88-vdW single point on a slab, with a search for lower electronic states, 2 runs (64 to 67 atoms): 40 to 72 s each on 16 vCPUs (AMD EPYC).", "RPBE single point on a slab, with a search for lower electronic states, 2 runs (64 to 67 atoms): 29 to 53 s each on 16 vCPUs (AMD EPYC).", "rev-vdW-DF2 force constants of an adsorbate by finite differences in the DFT code (67 atoms): 418 s on 16 vCPUs (AMD EPYC)."]}